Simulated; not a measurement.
{"formula": "ZrNbAu", "space_group": "P4/nmm", "property": "relaxed structure and formation energy", "method": {"name": "r²SCAN", "program": "our DFT code", "known_error": "On alloys and other crystals with few anions or none in our tests, it missed measured formation enthalpies by 0.05 eV per atom and volumes by 1.5% on average. Its competing phases and elements may have used any of our builds. Put on one zero, their energies agreed within 0.13 meV per atom in nine of ten, but about one magnetic run in fifty ended in another state."}, "notes": ["A learned potential took the relaxation's first steps, and DFT finished it. No distortion of lower symmetry was looked for, except any that an order of spins or orbitals brings, so the crystal may be unstable against one.", "The values with spin–orbit coupling rest on a further run, with no atom moved. All the others leave it out. In our tests on six compounds, our DFT code and VASP differed by 0.01 eV per atom on average in the coupling's effect on the formation energy.", "The hull is built from a list of measured and predicted phases of these elements, in the same method. Most of those were relaxed by a learned potential and then loosely by DFT, which in a few left the potential's cell as it was.", "In our tests the cohesive energies of 22 transition metals missed by 0.4 eV per atom on average, and a compound carries its elements' errors in proportion.", "The states at the Fermi level are averaged over about 0.1 eV.", "The formation energy is relative to ω-Zr (lower in r²SCAN than its usual form), bcc Nb and fcc Au.", "Our list of phases has no other structure of this formula, so none was compared."], "structure": {"origin_choice": 2, "cell": {"a": 3.474, "c": 9.564}, "sites": [["Zr", "2c", 0.25, 0.25, 0.2389], ["Nb", "2c", 0.25, 0.25, 0.5753], ["Au", "2c", 0.25, 0.25, 0.9158]], "relaxed_in": "r²SCAN", "before_relaxation": {"source": "a calculated one from the Alexandria database", "space_group": "P4/nmm", "origin_choice": 2, "cell": {"a": 3.486, "c": 9.633}, "sites": [["Zr", "2c", 0.25, 0.25, 0.2408], ["Nb", "2c", 0.25, 0.25, 0.5756], ["Au", "2c", 0.25, 0.25, 0.9157]]}}, "values": {"formation_energy_eV_per_atom": -0.373, "energy_above_hull_meV_per_atom": 26, "cohesive_energy_eV_per_atom": 5.55, "band_gap_eV": 0.0, "states_at_fermi_level_per_eV_per_atom": 0.8, "unenhanced_sommerfeld_coefficient_mJ_per_K2_per_mol_of_atoms": 1.89, "density_g_per_cm3": 10.97, "volume_Å3_per_atom": 19.23, "magnetic_order": "none", "formation_energy_with_spin_orbit_eV_per_atom": -0.388, "band_gap_with_spin_orbit_eV": 0.0, "states_at_fermi_level_with_spin_orbit_per_eV_per_atom": 0.8, "dimensions_of_bonding": 3, "is_polar": false, "nearest_neighbours_Å": {"Nb–Nb": 2.85, "Zr–Au": 2.87}, "neighbours": {"Zr": "5 Au (4 at 2.87 and 1 at 3.09 Å), 5 Nb (4 at 3.03 and 1 at 3.22 Å) and 4 Zr at 3.47 Å", "Nb": "8 Nb (4 at 2.85 and 4 at 3.47 Å), 5 Zr (4 at 3.03 and 1 at 3.22 Å) and 1 Au at 3.26 Å", "Au": "5 Zr (4 at 2.87 and 1 at 3.09 Å), 4 Au at 2.94 Å and 1 Nb at 3.26 Å"}, "lowest_mixture_of_other_formulas": [{"formula": "ZrAu", "space_group": "P4/nmm", "share_of_atoms": 0.667, "formation_energy_eV_per_atom": -0.599, "structure_is_by_analogy": true}, {"formula": "Nb", "share_of_atoms": 0.333}], "energy_above_that_mixture_meV_per_atom": 26}, "notes_on_the_results": {"notes": ["No lower state came from starting with parallel or opposed spins."]}, "run_times": {"relaxation_and_ground_state": ["The learned potential PET-MAD, first guess at the structure, which DFT may not use (6 atoms): 14 s on 4 vCPUs (AMD EPYC).", "Our DFT code, r²SCAN single point, 12 runs: from 6 s (6 atoms, 294 k-points, light settings) to 26 s (12 atoms, 150 k-points, spin-polarised, light settings) on 4 vCPUs (AMD EPYC), summing to 2.5 min.", "Our DFT code, r²SCAN single point (12 atoms, 144 k-points, spin-polarised, light settings): 11 s on 16 vCPUs (AMD EPYC).", "Our DFT code, r²SCAN relaxation (6 atoms, 324 k-points, 5 steps): 11 s on 4 vCPUs (AMD EPYC).", "Our DFT code, r²SCAN relaxation (6 atoms, 768 k-points, 5 steps): 8 s on 16 vCPUs (AMD EPYC).", "Our DFT code, r²SCAN single point with band energies (6 atoms, 384 k-points, bands at 196 k-points): 13 s on 4 vCPUs (AMD EPYC).", "Our DFT code, r²SCAN single point with density of states (6 atoms, 144 k-points, 1,152-point k-mesh for the density of states): 12 s on 4 vCPUs (AMD EPYC).", "Our DFT code, r²SCAN+SOC single point with density of states (6 atoms, 144 k-points, 1,152-point k-mesh for the density of states): 12 s on 16 vCPUs (AMD EPYC).", "Together these used 22 vCPU-minutes."]}}